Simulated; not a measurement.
{"formula": "Mg2Ni9O13", "space_group": "C2/m", "property": "magnetic moments under pressure", "method": {"name": "r²SCAN+U (U = 2.4 eV on Ni), from cells of slightly less and more volume with the shape and atoms relaxed, at 0 K", "program": "dft", "known_error": "In our tests of r²SCAN on three strongly magnetic metals, the net moment's fall with pressure was within 12% of the measured one in two of them, but three times too small in YFe₂, and in 29 crystals whose d ln m/d ln V was 1 or more, another meta-GGA found no magnetic order in half, and typically differed by a factor of two in the rest."}, "notes": ["The remaining notes are on the crystal's structure and ground state.", "r²SCAN+U can choose the wrong magnetic order, or give one to a crystal that really has none."], "caution": "The crystal's structure or ground state is in some doubt; see the notes after the results.", "structure": {"cell": {"a": 9.629, "b": 2.893, "c": 16.07, "beta": 99.33}, "sites": [["Mg", "4i", 0.2795, 0, 0.2688], ["Ni", "2a", 0, 0, 0], ["Ni", "4i", 0.148, 0, 0.5411], ["Ni", "4i", 0.2515, 0, 0.9188], ["Ni", "4i", 0.4405, 0, 0.625], ["Ni", "4i", 0.4961, 0, 0.834], ["O", "2d", 0, 0.5, 0.5], ["O", "4i", 0.0877, 0, 0.648], ["O", "4i", 0.1185, 0, 0.116], ["O", "4i", 0.1293, 0, 0.8114], ["O", "4i", 0.2039, 0, 0.4288], ["O", "4i", 0.3678, 0, 0.7289], ["O", "4i", 0.3688, 0, 0.0376]], "relaxed_in": "r²SCAN+U (U = 2.4 eV on Ni)", "starting_structure": "a calculated one from the Materials Project"}, "values": {"log_moment_slope_with_log_volume": 0.36, "hydrostatic_bulk_modulus_GPa": 184}, "ground_state": {"method": "r²SCAN+U", "program": "dft", "energy_above_hull_meV_per_atom": 85, "magnetic_order": "ferrimagnetic", "kind_of_order_is_decided_in_this_method": false}, "notes_on_the_results": {"notes": ["With 2% less and more volume (steps of 0.02 in ln V), and the shape and atoms relaxed, in the same magnetic order, the pressure changes by +3.86 and −3.51 GPa, which is a bulk modulus of 184 GPa. Each 1% of volume changes a by 0.30%, b by 0.31% and c by 0.38%, and the angles too.", "The integral of the spin density's size, which is 0.63 μB per atom, changes by −0.71% when squeezed and by +0.72% when stretched, so d ln m/d ln V is 0.36. The net moment doesn't change.", "The remaining notes are on the crystal's structure and ground state.", "The magnetic order is undecided, since the lowest states are too close to rank with confidence.", "The crystal comes out as a metal with its U, which suits insulators: a U favours moments, and an order of charges or orbitals that would open a gap can be missed."]}, "run_times": {"this_property": ["r²SCAN+U relaxation in a fixed cell, 7 runs (24 atoms, 441 k-points, spin-polarised): from 90 s (2 steps) to 2.9 min (5 steps) on 16 vCPUs (AMD EPYC), summing to 16 min."]}}